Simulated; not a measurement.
{"formula": "Li2SrNb2O7", "space_group": "I4/mmm", "property": "relaxed structure and formation energy", "method": {"name": "r²SCAN", "program": "dft", "known_error": "On oxides and halides in our tests, it missed measured formation enthalpies by 0.07 eV per atom and volumes by 1% on average. Its competing phases and elements may have used any of our builds. Put on one zero, their energies agreed within 0.13 meV per atom in nine of ten, but about one magnetic run in fifty ended in another state."}, "notes": ["The hull is built from a list of measured and predicted phases of these elements, in the same method. Most of those were relaxed by a learned potential and then loosely by DFT, which in a few left the potential's cell as it was.", "In our tests the cohesive energies of 22 transition metals missed by 0.4 eV per atom on average, and a compound carries its elements' errors in proportion.", "A label such as O1 counts that element's sites, in the structure's order.", "The formation energy is relative to bcc Li, fcc Sr (ferromagnetic in r²SCAN, unlike the real metal; the moments lower that metal by about 8 meV per Sr atom), bcc Nb and O₂ molecules.", "The gap in r²SCAN is typically 20 to 30% too narrow, by our tests."], "caution": "Some of these results are doubtful; see the notes after them.", "values": {"formation_energy_eV_per_atom": -2.918, "energy_above_hull_meV_per_atom": 11, "cohesive_energy_eV_per_atom": 6.06, "band_gap_eV": 2.04, "gap_is_direct": false, "least_direct_gap_eV": 2.49, "density_g_per_cm3": 4.7, "volume_Å3_per_atom": 11.76, "magnetic_order": "none", "dimensions_of_bonding": 3, "is_polar": false, "nearest_neighbours_Å": {"Nb–O": 1.87, "Li–O": 2.05, "Sr–O": 2.75}, "neighbours": {"Li": "6 O (4 at 2.05 and 2 at 2.60 Å)", "Sr": "12 O (8 at 2.75 and 4 at 2.80 Å) [SrO₁₂ cuboctahedron]", "Nb": "6 O (1 at 1.87, 4 at 1.99 and 1 at 2.10 Å) [NbO₆ octahedron, uneven bonds, angles 85 to 95°]", "O1": "2 Nb at 2.10 Å (180° apart) and 4 Sr at 2.80 Å", "O2": "1 Nb at 1.87 Å and 4 Li at 2.05 Å", "O3": "2 Nb at 1.99 Å (169° apart), 1 Li at 2.60 Å and 2 Sr at 2.75 Å"}, "shortest_distances_of_other_pairs_Å": {"Li–Li": 2.8, "Li–Nb": 3.12, "Sr–Nb": 3.5, "Sr–Sr": 3.96, "Nb–Nb": 3.96}, "lowest_mixture_of_other_formulas": [{"formula": "Li3NbO4", "space_group": "I-43m", "share_of_atoms": 0.444, "formation_energy_eV_per_atom": -2.628, "structure_is_from": "the Materials Project"}, {"formula": "Sr2Nb2O7", "space_group": "Cmc2_1", "share_of_atoms": 0.306, "formation_energy_eV_per_atom": -3.201, "structure_is_from": "the Materials Project"}, {"formula": "SrNb2O6", "space_group": "P2_1/c", "share_of_atoms": 0.25, "formation_energy_eV_per_atom": -3.131, "structure_is_from": "the Materials Project"}], "energy_above_that_mixture_meV_per_atom": 11}, "measured": ["Measured at an unlisted temperature, in space group Cmcm: a = 18.007 Å, b = 5.598 Å and c = 5.592 Å (Floros et al., Journal of Materials Chemistry 9, 3101, 1999; COD 7221039). The relaxed volume is 0.2% larger. The relaxed crystal is more symmetric than the measured one: its atoms are displaced by up to 0.21 Å. The measured crystal has twice as many atoms in its primitive cell.", "Measured: volume 11.76 Å³/atom (diffraction)."], "structure": {"cell": {"a": 3.959, "c": 18.013}, "sites": [["Li", "4d", 0, 0.5, 0.25], ["Sr", "2a", 0, 0, 0], ["Nb", "4e", 0, 0, 0.3837], ["O", "2b", 0, 0, 0.5], ["O", "4e", 0, 0, 0.2801], ["O", "8g", 0, 0.5, 0.1058]], "relaxed_in": "r²SCAN", "before_relaxation": {"source": "a calculated one from the Materials Project", "space_group": "I4/mmm", "cell": {"a": 4.013, "c": 18.419}, "sites": [["Li", "4d", 0, 0.5, 0.25], ["Sr", "2a", 0, 0, 0], ["Nb", "4e", 0, 0, 0.3844], ["O", "2b", 0, 0, 0.5], ["O", "4e", 0, 0, 0.2812], ["O", "8g", 0, 0.5, 0.1054]]}}, "notes_on_the_results": {"notes": ["A learned potential took the relaxation's first steps, and DFT finished it. Its relaxation looked for no distortion of lower symmetry, except any that an order of spins or orbitals brings. A separate calculation of its harmonic phonons, in the same method, gave an imaginary mode. That may mean that the crystal would distort at 0 K. These values are for the structure as given.", "Through its 6 O, Li shares edges with 4 Li and 4 Nb, and corners with 4 Li (Li–O–Li 149°) and 4 Sr. Through its 12 O, Sr shares faces with 4 Sr and 8 Nb, and corners with 8 Li and 4 Sr. Through its 6 O, Nb shares faces with 4 Sr, edges with 4 Li, and corners with 5 Nb (Nb–O–Nb 169 to 180°).", "Another structure of this formula, a measured one (COD 7221039) in space group Cmcm, lies 4 meV per atom below the crystal, which counts as a tie, and has nearly the same volume.", "The relaxed crystal is itself among the listed phases, one from the Materials Project, and the Materials Project or the COD lists a sample in its space group.", "No moments survive from a start with parallel spins.", "The band gap is indirect, from the zone-boundary point k = (0.5, 0.5, 0) to Γ. The least direct gap lies at Γ. Here k is in the reciprocal axes of the conventional cell."]}, "run_times": {"relaxation_and_ground_state": ["r²SCAN single point, 2 runs (12 atoms): 7 s (256 k-points) and 9 s (64 k-points, spin-polarised) on 4 vCPUs (AMD EPYC).", "r²SCAN relaxation (12 atoms, 64 k-points, 6 steps): 9 s on 4 vCPUs (AMD EPYC).", "r²SCAN single point with band energies, 2 runs (12 atoms, 64 k-points): 6 s (bands at 7 k-points) and 12 s (bands at 60 k-points) on 4 vCPUs (AMD EPYC).", "Together these used 2.9 vCPU-minutes."]}}